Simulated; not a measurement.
{"material": "amorphous SiO₂/largely crystalline HfO₂ with an oxide layer of 50% Sr and 50% Zr, at 10.9×10¹⁴ cations/cm²", "family": "thinner and thicker dipole layers between amorphous silica and largely crystalline hafnia", "design": {"dopant": "Zr", "codopant": "Sr", "share": 50, "cations": 12}, "added_cations_1e14_per_cm2": {"Sr": 5.44, "Zr": 5.44}, "method": "Learned potentials made this structure. NEP89 quenched the two films, and PET-MAD relaxed them, and then, with every mass set to 25 u, melted the middle of the stack at 5000 K, held it at 3200 K for 4.5 ps, cooled it to 1400 K in 9 ps and then to 100 K, and relaxed it. r²SCAN at 500 eV (PAW, Γ point, dipole correction) then relaxed it for up to 12 steps, towards 0.12 eV/Å. Atoms tagged 0 stayed where the potentials put them, and those tagged 2 moved as one body. The undoped stacks' and crystalline oxides' values were calculated beforehand in the DFT code, with the same PAW files. A threshold shift is the vacuum step of a blank, which is the same stack with a layer of HfO₂, less this stack's. The blank's layer has as many cations as this one. What HSE06 adds to the blank is taken from a blank with eight. No cell was tested for whether bonds still join the silica to the hafnia.", "check_against_measurements": "At this dose the method failed its check. With La, Al and Y, mean shifts from the blank were 0.37 V off, where predicting no shift gives 0.29, though the three came out in the measured order. From the stack with no layer, which wasn't the check's zero, they were 0.20 V off. The measured values were interpolated or scaled from other doses, and the other elements and quantities are unchecked at this one. Measured with Sr alone, in other stacks: the most negative of five caps of unknown dose (Kirsch et al., Applied Physics Letters, 2008), whose shifts were 0.25 to 0.6 V in size (Sivasubramani et al., VLSI Symposium 2007). No measured shift was compared for Zr.", "limits": "There is no silicon channel, gate metal or fixed charge, and the layer was put at the interface by hand. The potentials have no explicit long-range electrostatics. PET-MAD's energies favour large dipoles more than r²SCAN's do, so it probably exaggerates differences between layers. The slab's free faces can set its gap. The melt's height is fixed by an assumed volume for each oxide, which the added thickness mostly repeats.", "note": "This is one small glass. Its step scatters from glass to glass by 0.6 to 1.2 V, depending on the layer, so only the mean of many is a prediction. A state's shares are as the DFT code divides it among the atoms, and another division would give other shares.", "zero_of_the_shifts": "The blank only adds HfO₂ to HfO₂, which should shift nothing, yet its vacuum step lies 0.41 ± 0.05 V from that of the stack with no layer, for an unknown cause. So the zero of these shifts is unsure by about that much, and those from the blank were mostly more negative than the measured ones.", "threshold_shift_of_all_cells_V": {"mean": -0.906, "standard_error": 0.074, "cells": 127, "mean_from_the_stack_with_no_layer": -0.501}, "r2SCAN": {"vacuum_step_hafnia_less_silica_eV": -0.939, "slab_gap_eV": 3.985, "highest_filled_state_shares": {"O": 0.94, "Si": 0.0, "Hf": 0.04, "Sr": 0.0, "Zr": 0.02}, "lowest_empty_state_shares": {"O": 0.48, "Si": 0.02, "Hf": 0.04, "Sr": 0.13, "Zr": 0.33}, "threshold_shift_V": -0.854, "largest_force_left_eV_per_angstrom": 0.113, "dopants": {"Sr": {"effective_coordination_number": 5.42, "oxygen_bond_angstrom": 2.537, "share_of_its_oxygens_on_Si": 0.44, "share_of_its_oxygens_on_Hf": 0.33}, "Zr": {"effective_coordination_number": 4.8, "oxygen_bond_angstrom": 2.05, "share_of_its_oxygens_on_Si": 0.43, "share_of_its_oxygens_on_Hf": 0.32}}, "Si_O_Si_bridges": 41, "oxygens_on_one_Si": 14, "O_O_bonds": 0}, "structure_from_the_learned_potentials": {"cell_angstrom": [10.5, 10.5, 31.0], "elements": "O O O O O O Si Si Si O O O Si O Si Si Si Si O O O O O Si O O O Si O O Si O O O Si O O O Si O O Si O O O O O Si Si O Si O O O O O Si O O Si O Si O Si Si Si O O Si O O O O Hf Hf O Hf Hf O O Hf O O O Hf O O O O O O O Hf O Hf O O O O O Hf Hf O O O Hf Hf Hf O Hf O Hf O O O Hf O Hf O O O O O Hf O O O O O Hf O O Hf O Hf O O O Hf O O Hf Hf O Sr Sr O O O O O O O Zr O Sr O O O Zr Zr O Sr O Zr Sr O Zr O O O Zr O Sr", "tags": "110011000000110100011000011101011011011011000001000010111000010101010111122221121222212121222121212221222112111121121212212111122212111111112212111111111111111111111111111111", "positions_angstrom": [[1.058, 5.92, 12.142], [3.41, 5.138, 10.769], [2.245, 6.961, 6.225], [9.739, 0.756, 5.439], [0.056, 1.432, 10.958], [7.44, 10.098, 10.056], [4.377, 3.445, 7.007], [8.325, 4.834, 6.787], [2.793, 5.748, 7.154], [3.972, 4.904, 6.375], [1.731, 2.239, 9.077], [9.006, 8.667, 5.766], [4.774, 8.894, 11.721], [3.678, 4.867, 15.84], [6.05, 4.673, 9.015], [1.196, 6.385, 13.722], [5.438, 9.182, 6.843], [8.047, 7.608, 6.564], [8.058, 1.578, 7.21], [4.773, 2.877, 11.264], [4.014, 7.734, 10.848], [2.16, 9.079, 7.976], [0.265, 2.458, 7.015], [9.608, 6.411, 8.798], [4.755, 3.789, 8.567], [6.884, 3.977, 10.245], [5.418, 6.167, 14.612], [0.259, 10.375, 11.408], [3.973, 8.956, 6.168], [9.408, 3.197, 14.729], [6.451, 1.424, 7.087], [7.186, 1.776, 11.77], [3.578, 4.104, 13.273], [10.213, 9.863, 7.646], [10.282, 5.222, 11.415], [2.204, 2.827, 11.606], [1.187, 9.284, 5.568], [5.604, 6.094, 9.648], [9.441, 4.743, 14.302], [9.506, 5.06, 7.9], [9.433, 6.179, 10.402], [3.525, 3.809, 11.709], [5.422, 9.258, 8.486], [1.712, 4.614, 7.626], [3.032, 2.526, 6.893], [6.487, 8.022, 6.437], [5.645, 2.652, 6.375], [4.026, 6.4, 9.933], [9.346, 2.083, 6.349], [3.34, 6.514, 8.466], [2.411, 8.58, 6.44], [6.914, 4.845, 7.634], [3.976, 9.162, 13.085], [8.411, 7.38, 8.173], [0.209, 3.986, 10.477], [0.589, 9.468, 10.111], [1.043, 2.6, 10.495], [0.404, 7.352, 8.569], [8.251, 6.157, 5.85], [1.647, 2.975, 7.648], [6.047, 0.08, 6.284], [3.935, 6.364, 15.26], [5.942, 1.275, 8.62], [6.362, 3.116, 11.558], [10.173, 9.781, 6.025], [5.979, 10.386, 9.494], [8.738, 3.546, 5.866], [4.988, 10.275, 10.829], [0.667, 8.96, 8.59], [9.257, 4.86, 12.631], [1.514, 10.385, 12.425], [6.409, 3.984, 12.949], [3.926, 7.63, 16.284], [2.018, 4.369, 24.029], [9.016, 4.363, 24.035], [0.267, 0.228, 23.737], [0.272, 6.953, 25.13], [7.278, 7.973, 21.358], [5.601, 9.469, 21.885], [7.27, 5.478, 23.75], [8.983, 0.18, 20.336], [7.27, 0.229, 23.744], [5.521, 5.809, 25.561], [0.251, 2.95, 23.546], [3.768, 1.7, 25.13], [7.328, 6.377, 19.86], [2.017, 0.56, 25.547], [6.274, 3.704, 16.517], [5.515, 2.997, 25.514], [2.083, 9.008, 21.813], [2.027, 8.253, 25.493], [3.786, 8.202, 23.542], [0.263, 1.701, 25.129], [0.066, 9.464, 19.892], [3.777, 6.955, 25.129], [0.319, 4.028, 19.846], [9.022, 8.25, 25.507], [0.468, 6.539, 20.268], [2.023, 5.813, 25.553], [2.01, 3.0, 25.496], [5.522, 9.615, 24.025], [2.0, 5.184, 20.048], [9.018, 0.555, 25.555], [3.771, 0.229, 23.735], [5.527, 8.251, 25.505], [7.136, 2.759, 21.427], [5.63, 0.185, 19.789], [5.521, 4.364, 24.038], [3.358, 6.647, 20.418], [3.675, 2.514, 21.412], [1.981, 4.091, 21.909], [5.42, 5.43, 20.22], [5.513, 0.554, 25.553], [10.411, 1.481, 19.633], [5.524, 4.107, 21.951], [7.266, 1.701, 25.137], [3.711, 3.922, 19.932], [9.018, 9.614, 24.028], [6.525, 3.765, 19.683], [9.025, 5.807, 25.559], [3.776, 2.95, 23.549], [2.7, 10.347, 15.204], [3.774, 5.477, 23.745], [0.195, 8.186, 21.405], [5.526, 1.547, 21.445], [3.721, 0.973, 19.882], [8.973, 1.61, 21.791], [9.009, 2.998, 25.513], [7.264, 2.948, 23.552], [2.02, 9.619, 24.022], [8.877, 4.162, 21.691], [0.268, 5.476, 23.744], [3.998, 8.288, 21.425], [1.863, 1.532, 21.378], [0.223, 2.666, 21.392], [8.357, 5.718, 14.918], [4.358, 2.173, 15.131], [9.006, 9.402, 21.941], [3.421, 7.44, 18.262], [8.998, 6.939, 21.619], [0.266, 8.2, 23.544], [7.274, 6.955, 25.136], [9.147, 5.421, 20.154], [7.276, 8.199, 23.547], [0.054, 3.059, 17.611], [7.092, 5.994, 17.054], [1.95, 1.653, 17.821], [2.753, 6.748, 14.134], [7.391, 9.383, 19.859], [7.318, 0.228, 14.179], [5.049, 6.114, 18.389], [7.469, 1.455, 19.754], [9.396, 9.911, 12.126], [2.095, 9.166, 13.905], [0.044, 0.567, 14.779], [2.024, 1.972, 14.174], [4.656, 8.838, 19.535], [2.221, 5.788, 18.178], [0.52, 5.179, 14.592], [7.214, 2.678, 17.991], [8.854, 1.26, 15.031], [5.695, 1.144, 17.934], [7.115, 6.343, 12.846], [5.558, 6.9, 21.647], [7.486, 10.326, 12.079], [3.897, 3.022, 17.622], [2.312, 9.092, 18.44], [1.804, 0.355, 19.273], [6.313, 8.551, 12.184], [8.631, 4.429, 18.31], [8.622, 1.617, 17.012], [5.155, 3.87, 14.663], [0.519, 7.812, 13.938], [5.033, 10.418, 15.554]]}, "structure_after_r2SCAN": {"cell_angstrom": [10.5, 10.5, 31.0], "elements": "O O O O O O Si Si Si O O O Si O Si Si Si Si O O O O O Si O O O Si O O Si O O O Si O O O Si O O Si O O O O O Si Si O Si O O O O O Si O O Si O Si O Si Si Si O O Si O O O O Hf Hf O Hf Hf O O Hf O O O Hf O O O O O O O Hf O Hf O O O O O Hf Hf O O O Hf Hf Hf O Hf O Hf O O O Hf O Hf O O O O O Hf O O O O O Hf O O Hf O Hf O O O Hf O O Hf Hf O Sr Sr O O O O O O O Zr O Sr O O O Zr Zr O Sr O Zr Sr O Zr O O O Zr O Sr", "tags": "110011000000110100011000011101011011011011000001000010111000010101010111122221121222212121222121212221222112111121121212212111122212111111112212111111111111111111111111111111", "positions_angstrom": [[1.011, 6.022, 12.075], [3.369, 5.143, 10.734], [2.245, 6.961, 6.225], [9.739, 0.756, 5.439], [0.004, 1.474, 10.911], [7.418, 10.078, 10.044], [4.377, 3.445, 7.007], [8.325, 4.834, 6.787], [2.793, 5.748, 7.154], [3.972, 4.904, 6.375], [1.731, 2.239, 9.077], [9.006, 8.667, 5.766], [4.689, 8.926, 11.748], [3.74, 4.96, 15.735], [6.05, 4.673, 9.015], [1.212, 6.407, 13.674], [5.438, 9.182, 6.843], [8.047, 7.608, 6.564], [8.058, 1.578, 7.21], [4.754, 2.898, 11.209], [3.998, 7.745, 10.837], [2.16, 9.079, 7.976], [0.265, 2.458, 7.015], [9.608, 6.411, 8.798], [4.755, 3.789, 8.567], [6.912, 3.934, 10.19], [5.47, 6.26, 14.483], [0.242, 10.422, 11.378], [3.973, 8.956, 6.168], [9.714, 2.989, 14.502], [6.451, 1.424, 7.087], [7.114, 1.752, 11.775], [3.572, 4.138, 13.221], [10.213, 9.863, 7.646], [10.306, 5.233, 11.347], [2.178, 2.84, 11.602], [1.187, 9.284, 5.568], [5.601, 6.076, 9.682], [9.55, 4.566, 14.163], [9.506, 5.06, 7.9], [9.393, 6.188, 10.392], [3.503, 3.818, 11.67], [5.422, 9.258, 8.486], [1.712, 4.614, 7.626], [3.032, 2.526, 6.893], [6.487, 8.022, 6.437], [5.645, 2.652, 6.375], [4.017, 6.408, 9.937], [9.346, 2.083, 6.349], [3.34, 6.514, 8.466], [2.411, 8.58, 6.44], [6.914, 4.845, 7.634], [3.837, 9.222, 13.06], [8.411, 7.38, 8.173], [0.268, 4.04, 10.377], [0.568, 9.484, 10.1], [1.034, 2.617, 10.478], [0.404, 7.352, 8.569], [8.251, 6.157, 5.85], [1.647, 2.975, 7.648], [6.047, 0.08, 6.284], [3.964, 6.442, 15.096], [5.942, 1.275, 8.62], [6.344, 3.116, 11.504], [10.173, 9.781, 6.025], [5.952, 10.389, 9.496], [8.738, 3.546, 5.866], [4.958, 10.283, 10.82], [0.667, 8.96, 8.59], [9.307, 4.735, 12.523], [1.497, 10.456, 12.376], [6.421, 4.044, 12.842], [3.89, 7.775, 16.037], [1.965, 4.519, 23.738], [8.962, 4.513, 23.744], [0.213, 0.377, 23.447], [0.218, 7.102, 24.84], [7.229, 8.132, 21.069], [5.552, 9.625, 21.592], [7.216, 5.628, 23.46], [8.948, 0.349, 20.05], [7.216, 0.379, 23.453], [5.467, 5.959, 25.271], [0.197, 3.099, 23.256], [3.714, 1.849, 24.839], [7.299, 6.517, 19.582], [1.963, 0.709, 25.256], [6.287, 3.802, 16.354], [5.462, 3.147, 25.224], [2.032, 9.171, 21.532], [1.973, 8.402, 25.203], [3.732, 8.351, 23.251], [0.209, 1.851, 24.838], [0.034, 9.644, 19.606], [3.723, 7.104, 24.839], [0.277, 4.214, 19.576], [8.968, 8.4, 25.216], [0.432, 6.712, 20.022], [1.969, 5.962, 25.262], [1.956, 3.149, 25.206], [5.468, 9.764, 23.735], [1.961, 5.36, 19.749], [8.964, 0.704, 25.264], [3.717, 0.379, 23.445], [5.473, 8.401, 25.214], [7.066, 2.914, 21.156], [5.572, 0.34, 19.516], [5.468, 4.513, 23.747], [3.297, 6.822, 20.146], [3.614, 2.698, 21.118], [1.941, 4.236, 21.612], [5.368, 5.591, 19.928], [5.459, 0.704, 25.262], [10.361, 1.672, 19.332], [5.466, 4.262, 21.661], [7.212, 1.85, 24.846], [3.666, 4.113, 19.637], [8.964, 9.763, 23.737], [6.444, 3.899, 19.388], [8.971, 5.957, 25.268], [3.722, 3.1, 23.258], [2.762, 10.483, 15.196], [3.72, 5.626, 23.454], [0.153, 8.367, 21.121], [5.444, 1.706, 21.163], [3.674, 1.233, 19.476], [8.942, 1.762, 21.515], [8.955, 3.147, 25.222], [7.21, 3.097, 23.261], [1.966, 9.768, 23.731], [8.823, 4.314, 21.421], [0.214, 5.625, 23.454], [3.944, 8.447, 21.151], [1.827, 1.682, 21.062], [0.184, 2.82, 21.102], [8.417, 5.445, 14.83], [4.441, 2.215, 14.984], [8.954, 9.561, 21.644], [3.35, 7.633, 17.999], [8.951, 7.104, 21.349], [0.212, 8.35, 23.254], [7.22, 7.104, 24.846], [9.122, 5.592, 19.926], [7.222, 8.348, 23.256], [0.076, 3.38, 17.297], [7.083, 6.095, 16.851], [1.855, 1.836, 17.43], [2.774, 6.736, 13.977], [7.346, 9.544, 19.572], [7.416, 0.166, 14.168], [5.013, 6.347, 18.134], [7.414, 1.612, 19.522], [9.381, 9.95, 12.108], [1.921, 9.329, 13.995], [0.174, 0.196, 14.723], [2.073, 2.098, 14.246], [4.562, 9.035, 19.261], [2.119, 6.017, 17.897], [0.593, 5.106, 14.473], [7.278, 2.794, 17.767], [9.038, 1.076, 14.929], [5.756, 1.197, 17.651], [7.199, 6.351, 12.76], [5.51, 7.064, 21.347], [7.451, 10.308, 12.054], [3.958, 2.978, 17.452], [2.24, 9.293, 18.119], [1.735, 0.552, 18.922], [6.235, 8.576, 12.228], [8.592, 4.525, 18.083], [8.713, 1.713, 16.804], [5.188, 3.938, 14.559], [0.486, 7.78, 14.031], [5.082, 10.423, 15.381]]}, "run_times": ["melt and quench of 2 cells with the learned potential PET-MAD, 64 runs (174 atoms): 2,868 to 5,263 s each on 4 vCPUs (AMD EPYC, Intel Xeon).", "r²SCAN relaxation, 127 runs (174 atoms): 126 to 1,047 s each on 16 vCPUs (AMD EPYC, Intel Xeon).", "HSE06 single point, 4 runs (174 atoms): 421 to 773 s each on 16 vCPUs (AMD EPYC)."]}